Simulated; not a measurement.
{"formula": "Rh2MnSn", "space_group": "Fm-3m", "property": "relaxed structure and ground state", "method": {"name": "r²SCAN+D4", "program": "dft", "in_general": "The crystal is relaxed with density functional theory in a plane-wave PAW code, using r²SCAN+D4, with spin. That is r²SCAN, a meta-GGA functional, with the D4 correction for dispersion forces. DFT starts from a learned potential's guess (PET-MAD or PET-OMat) where that lies near the starting structure, and from the starting structure too where the guess goes far. A few collinear magnetic orders are tried wherever a moment survives, and the relaxation keeps the starting symmetry unless such an order lowers it. All this is at 0 K, for perfectly ordered crystals, without zero-point energy, spin–orbit coupling or a Hubbard U. D4 adds an attraction between pairs of atoms, whose strength goes by their elements, their numbers of neighbours and their estimated charges, and a term for triples. For many elements the pairs' strength can change abruptly with the number of neighbours, which put steps of up to 40 meV per atom in the energies of their measured crystals as we scaled the cells. Such steps turned up with Be, Na, Mg, K, Ca, Cr, Mn, Fe, Co, Ni, Rb, Sr, Tc, Ru, Pd, In, Sn, Cs, Ba, Eu, Re, Os, Tl and Pb, though seldom with some of them. Smaller ones, of up to about 7 meV per atom, also turned up with some of the other elements, most often Mo and W.", "caveats": ["Grey tin, the reference for Sn, really lies about 0.02 eV per atom below white tin, the metal (Mehl et al., arXiv:2010.07168), and r²SCAN makes that 0.13. So a metal's formation energy can be about 0.1 eV too high for each Sn atom, as our fit to measured intermetallics also finds, with a wide scatter. That changes its energy above competing phases only as far as elemental Sn is one of those competing phases.", "In our tests, without D4, r²SCAN made most magnetic metals' net moments too large, a few by over half. A weak moment can be several times too large, and even a large one may not be real."]}, "notes": ["Grey tin, the reference for Sn, really lies about 0.02 eV per atom below white tin, the metal (Mehl et al., arXiv:2010.07168), and r²SCAN makes that 0.13. So a metal's formation energy can be about 0.1 eV too high for each Sn atom, as our fit to measured intermetallics also finds, with a wide scatter. That changes its energy above competing phases only as far as elemental Sn is one of those competing phases.", "In our tests, without D4, r²SCAN made most magnetic metals' net moments too large, a few by over half. A weak moment can be several times too large, and even a large one may not be real.", "The dispersion term of r²SCAN+D4 can change abruptly with an atom's number of neighbours. As we scaled measured crystals' cells, this put steps of up to 36 meV per atom in the energies of some with Mn, and of up to 7 meV per atom in the energies of some with Sn. We didn't check this crystal or its elements' references for such a step. One could make its cell and energy wrong."], "structure": {"cell": {"a": 6.233}, "sites": [["Rh", "8c", 0.25, 0.25, 0.25], ["Mn", "4a", 0, 0, 0], ["Sn", "4b", 0.5, 0.5, 0.5]], "relaxed_in": "r²SCAN+D4", "starting_structure": "a measured one from the Crystallography Open Database", "before_relaxation": {"space_group": "Fm-3m", "cell": {"a": 6.242}, "sites": [["Rh", "8c", 0.25, 0.25, 0.25], ["Mn", "4a", 0, 0, 0], ["Sn", "4b", 0.5, 0.5, 0.5]]}}, "values": {"volume_Å3_per_atom": 15.13, "density_g_per_cm3": 10.41, "formation_energy_eV_per_atom": -0.609, "band_gap_eV": 0.0, "magnetic_order": "ferromagnetic", "net_spin_moment_μB_per_formula_unit": 5.02, "largest_atomic_spin_moment_μB": 4.0}, "measured": ["Measured at an unlisted temperature: a = 6.242 Å (Suits, Solid State Communications 18, 423, 1976; COD 1539535). The relaxed volume is 0.4% smaller."], "notes_on_the_results": {"notes": ["Relaxed Rh₂MnSn: space group Fm-3m, 4 atoms in the primitive cell, 15.13 Å³ per atom, 10.41 g/cm³", "Neighbours: Rh has 4 Sn at 2.70 Å, 4 Mn at 2.70 Å and 6 Rh at 3.12 Å. Mn has 8 Rh at 2.70 Å and 6 Sn at 3.12 Å. Sn has 8 Rh at 2.70 Å and 6 Mn at 3.12 Å.", "Formation energy: −0.609 eV per atom, from fcc Rh (space group Fm-3m), antiferromagnetic δ-Mn (space group Im-3m, not its usual form) and grey Sn (space group Fd-3m).", "Magnetism: ferromagnetic, with a net moment of 5.02 μB per formula unit (μ₀M = 0.967 T). The moments within atomic spheres, whose radii are about 0.4 of each atom's shortest bond and so grow with it, are Rh 0.52, Mn 4.00 μB.", "This is the lowest state found from six collinear starts. On the structure relaxed from parallel spins, rougher runs with fewer k-points give the states these energies in meV per Mn, by the share of Mn–Mn pairs that are opposed: parallel, 0; 1/4 at 4.41 Å and half at 6.23 Å, +87; 2/3 at 4.41 Å and 1/3 at 6.23 Å, +116; half at 4.41 Å and all at 6.23 Å, +116. With each relaxed and with the full k-points, the best other state (2/3 at 4.41 Å and none at 6.23 Å) lies 59 meV per Mn higher. The list leaves out further states, from +122 up.", "Band gap (r²SCAN+D4): none, so it is a metal. The density of states at the Fermi level, averaged over about 0.1 eV, is 0.29 per eV per atom. Its spin polarisation is 62%, in favour of the majority spin."]}, "run_times": {"this_calculation": ["r²SCAN+D4 single point, 7 runs (spin-polarised): from 5 s (4 atoms, 5×5×5 k-mesh) to 26 s (8 atoms, 720 k-points) on 4 vCPUs (Intel Xeon), summing to 1.7 min.", "r²SCAN+D4 relaxation (4 atoms, 9×9×9 k-mesh, spin-polarised, 5 steps): 10 s on 4 vCPUs (Intel Xeon).", "r²SCAN+D4 relaxation, 4 runs (spin-polarised): from 6 s (8 atoms, 338 k-points, 5 steps) to 25 s (4 atoms, 15×15×15 k-mesh, 4 steps) on 16 vCPUs, summing to 46 s.", "r²SCAN+D4 single point (4 atoms, 8×8×8 k-mesh, spin-polarised, light settings): 8 s on 4 vCPUs (Intel Xeon).", "r²SCAN+D4 single point with band energies (4 atoms, 15×15×15 k-mesh, bands at 132 k-points, spin-polarised): 30 s on 4 vCPUs (Intel Xeon).", "Together these used 22 vCPU-minutes."]}}